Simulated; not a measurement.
{"formula": "KHCO3", "space_group": "P2_1/c", "property": "effective masses", "method": {"name": "r²SCAN+rVV10 without spin–orbit coupling or phonons, as the bare bands' conductivity masses, averaged over each edge's carriers at 300 K", "program": "The DFT code and BoltzTraP2 26.3.1", "known_error": "We have no test on bands as narrow as its holes', whose masses depend strongly on the functional, and whose real carriers often hop as small polarons, while in our tests the electrons' masses of 12 semiconductors were 8% off HSE06's."}, "notes": ["The layers lie in the ab plane.", "A carrier's mass is the harmonic mean over directions.", "The distance to the next band is the least at one k-point, among the states within 0.1 eV of the edge.", "Values are capped at 50 mₑ. A heavier mass is only rough, and the interpolation's noise can make it far too light.", "The remaining notes are on the crystal's structure and ground state.", "The gap in r²SCAN+rVV10 is typically 20 to 30% too narrow, by our tests."], "structure": {"cell": {"a": 3.62, "b": 5.572, "c": 14.984, "beta": 105.48}, "sites": [["K", "4e", 0.0364, 0.0363, 0.166], ["H", "4e", 0.4818, 0.6948, 0.014], ["C", "4e", 0.3761, 0.5266, 0.1182], ["O", "4e", 0.2816, 0.5473, 0.1923], ["O", "4e", 0.4213, 0.7328, 0.0748], ["O", "4e", 0.4321, 0.1703, 0.5816]], "relaxed_in": "r²SCAN+rVV10", "starting_structure": "a measured one, of the deuterated compound, from the Crystallography Open Database"}, "values": {"electron_mass_mₑ": 0.84, "electron_masses_by_direction_mₑ": {"at 3° from the normal to the bc plane": 1.6, "across that direction": 0.68}, "electron_mass_within_layers_mₑ": 0.94, "electron_density_of_states_mass_mₑ": 0.88, "effective_density_of_conduction_states_at_300_K_per_cm3": 2.1e+19, "conduction_bottom_at": "Γ", "distance_to_the_next_conduction_band_eV": 0.2, "hole_mass_mₑ": 5.0, "hole_masses_by_direction_mₑ": {"at 7° from c": 2.4, "along b": 6.1, "at 7° from the normal to the bc plane": "over 50"}, "hole_mass_within_layers_mₑ": 8.4, "hole_density_of_states_mass_mₑ": 7.6, "effective_density_of_valence_states_at_300_K_per_cm3": 5.2e+20, "valence_top_at": "Γ", "distance_to_the_next_valence_band_eV": 0.0}, "ground_state": {"method": "r²SCAN+rVV10", "program": "dft", "energy_above_hull_meV_per_atom": 0, "magnetic_order": "none"}, "notes_on_the_results": {"notes": ["Holes, whose edge lies at Γ: 2.42 mₑ at 7° from c, 6.08 along b and 57 at 7° from the normal to the bc plane, with a harmonic mean of 5.04. Within the layers the mass runs from 6.08 mₑ along b to 13.6 along a, with a harmonic mean of 8.41. Their density-of-states mass, with all bands and valleys, is 7.59 mₑ. At the edge's own wavevector, the next band lies 0.22 eV lower. Among the states within 0.1 eV of the edge, that vertical distance falls to zero.", "The remaining notes are on the crystal's structure and ground state.", "Its volume ends 5% smaller than in the measured structure from which it began. The calculation leaves out thermal and zero-point expansion."]}, "run_times": {"this_property": ["r²SCAN+rVV10 single point with band energies, 6 runs (24 atoms, 30 k-points): from 8 s (bands at 54 k-points) to 32 s (bands at 242 k-points) on 16 vCPUs, summing to 2.0 min.", "BoltzTraP2, band interpolation and Boltzmann transport (24 atoms, 6 bands, 661 irreducible k-points): 25 s on 4 vCPUs (AMD EPYC).", "Together these used 34 vCPU-minutes."]}}